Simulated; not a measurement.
{"formula": "Rb3AuSe2", "space_group": "R-3c", "property": "orbital make-up of the electronic states", "method": {"name": "r²SCAN+rVV10, with Löwdin's projections of the states", "program": "our DFT code", "known_error": "In our tests on 61 crystals, our DFT code and VASP agreed within 0.05 eV on a centre and 1 point on a share nine times in ten, but another choice of orbitals often changes a share by 10 to 60% of itself, and typically moves a centre by 0.1 eV, or by 0.3 for an early metal's d and 0.7 for a metal's p."}, "notes": ["Our DFT code projects the states on free atoms' orbitals, made orthogonal by Löwdin's method, and our own script averages over energy, so counts and shares are approximate.", "A shell's centre is the mean energy of the middle 80% of its filled states, over all its element's atoms, and its marks are the means around their 10% and 90% points. Its count includes its share of the bonds, so a formally empty shell has one too.", "Energies are from the valence-band top, and states are counted down to −12 eV, or −17 for Rb 4p and Se 4p. A shell may have gaps between its marks, so its centre is a mean and needn't be a level. Weight in a distant band can pull a mark far out, and the centre too.", "The shares of the highest filled and the lowest empty state are means over any states that are degenerate with them. Those within 0.3 eV can differ, since a flatter band nearby can outweigh that state.", "These states are calculated without spin–orbit coupling, which would split Au 5d, Rb 4p and Se 4p.", "The remaining notes are on the crystal's structure and ground state.", "The gap in r²SCAN+rVV10 is typically 20 to 30% too narrow, by our tests.", "With spin–orbit coupling a gap in r²SCAN+rVV10 is usually too narrow, so it needn't be nearer the real one than the gap without."], "caution": "Some of these results are doubtful; see the notes after them.", "values": {"filled_shells": {"Rb 4p": {"electrons_per_atom": 6.0, "centre_eV": -10.75, "lower_mark_eV": -11.0, "upper_mark_eV": -10.5}, "Au 5d": {"electrons_per_atom": 9.7, "centre_eV": -3.01, "lower_mark_eV": -3.9, "upper_mark_eV": -1.8}, "Se 4p": {"electrons_per_atom": 5.1, "centre_eV": -1.07, "lower_mark_eV": -3.6, "upper_mark_eV": -0.1}}, "shares_within_0.3_eV_of_the_valence_band_top_percent": {"Se 4p": 79, "Au 5d": 15, "the rest": 6}, "shares_within_0.3_eV_of_the_conduction_band_bottom_percent": {"Se 4p": 15, "Au 5d": 9, "the rest": 76}, "shares_of_the_highest_filled_state_percent": {"Se 4p": 81, "Au 5d": 15, "the rest": 4}, "shares_of_the_lowest_empty_state_percent": {"Se 4p": 12, "Au 5d": 10, "the rest": 77}}, "structure": {"cell": {"a": 9.268, "c": 18.462}, "sites": [["Rb", "18e", 0.2901, 0, 0.25], ["Au", "6b", 0, 0, 0], ["Se", "12c", 0, 0, 0.1317]], "relaxed_in": "r²SCAN+rVV10", "starting_structure": "a calculated one, made by putting other elements into a structure from the Materials Project or the Crystallography Open Database and relaxing it with the learned potential PET-OMat"}, "ground_state": {"method": "r²SCAN+rVV10", "program": "our DFT code", "energy_above_hull_meV_per_atom": 0, "magnetic_order": "none"}, "notes_on_the_results": {"notes": ["The highest energy at which Rb 4p holds most of the states is −10.24 eV, and the next band begins 5.85 eV above that.", "The rest of the states lies in shells that aren't named, such as most elements' outer s, or in no orbital, as between the atoms. At the conduction-band bottom it is so large that the named shells are a poor description. Most metals' empty p shells aren't projected on, so their neighbours' counts and shares take in part of that weight."]}, "run_times": {"this_property": ["Our DFT code, r²SCAN+rVV10 single point with density of states (12 atoms, 4×4×4 k-mesh, 8×8×8 k-mesh for the density of states): 26 s on 16 vCPUs (AMD EPYC)."]}}